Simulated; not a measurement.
{"formula": "In2MoO6", "space_group": "P4_2/mnm", "property": "dielectric response", "method": {"name": "r²SCAN perturbation theory, at 0 K", "program": "dft", "known_error": "In our tests against measurements, in r²SCAN, electronic permittivities over 5, in transition metals' compounds, were typically 16% too high (12 crystals), and static ones from 20 to 40 were 16% off (20, mostly measured at room temperature)."}, "notes": ["In our tests on crystals that have gaps under 1.5 eV and no Pb or Bi, the electronic permittivity was up to 40% off.", "The indices and the reflectance, at normal incidence, hold well below the gap and above the vibrations, and the polarisability is by Clausius and Mossotti's relation. A single permittivity is a mean over directions, and the single index and the reflectance follow from the mean electronic permittivity. The principal indices are listed lowest first, and the birefringence is their spread.", "Tensors have x along a and y in the plane of a and b, and a Born tensor is that of the atom at its site's listed position, with a row for each direction of the field. An element's sites are numbered in the structure's order.", "The listed frequencies are harmonic, at Γ and transverse, with each degenerate set given once. Stability away from Γ wasn't calculated.", "The remaining notes are on the crystal's structure and ground state.", "The gap in r²SCAN is typically 20 to 30% too narrow, by our tests."], "caution": "Some of these results are doubtful; see the notes after them.", "values": {"static_permittivity": 39.1, "electronic_permittivity": 5.76, "ionic_permittivity": 33.4, "refractive_index": 2.4, "principal_refractive_indices": [2.357, 2.357, 2.484], "birefringence": 0.126, "reflectance_below_the_gap": 0.17, "electronic_polarisability_Å3_per_formula_unit": 16.2, "static_permittivity_tensor": [[39.8, 0, 0], [0, 39.8, 0], [0, 0, 37.8]], "electronic_permittivity_tensor": [[5.56, 0, 0], [0, 5.56, 0], [0, 0, 6.17]], "born_charges_e": [{"site": "In", "mean": 3.97, "tensor": [[3.81, 0.39, 0], [0.39, 3.81, 0], [0, 0, 4.29]]}, {"site": "Mo", "mean": 8.75, "tensor": [[8.38, 0.63, 0], [0.63, 8.38, 0], [0, 0, 9.48]]}, {"site": "O1", "mean": -2.76, "tensor": [[-3.33, -2.02, 0], [-2.02, -3.33, 0], [0, 0, -1.63]]}, {"site": "O2", "mean": -2.79, "tensor": [[-2.33, -1.0, -1.12], [-1.0, -2.33, -1.12], [-0.93, -0.93, -3.7]]}], "infrared_active_frequencies_cm-1": [63, 148, 230, 254, 268, 292, 306, 386, 465, 505, 521, 617], "permittivity_that_each_adds": [0.31, 13.8, 1.71, 7.64, 4.08, 2.67, 0.07, 0.01, 0.01, 2.21, 0.63, 0.22], "other_optical_frequencies_cm-1": [92, 111, 123, 155, 166, 221, 229, 230, 233, 265, 296, 353, 387, 403, 422, 468, 482, 517, 561, 570, 576, 592, 730, 805, 811], "highest_polar_longitudinal_frequency_cm-1": 754}, "structure": {"cell": {"a": 4.815, "c": 9.549}, "sites": [["In", "4e", 0, 0, 0.3354], ["Mo", "2a", 0, 0, 0], ["O", "4f", 0.2827, 0.2827, 0], ["O", "8j", 0.3118, 0.3118, 0.3505]], "relaxed_in": "r²SCAN", "starting_structure": "a calculated one from the Alexandria database"}, "ground_state": {"method": "r²SCAN", "program": "dft", "energy_above_hull_meV_per_atom": 79, "magnetic_order": "none"}, "notes_on_the_results": {"notes": ["The k-mesh may be coarse for the vibrations. It wasn't refined further, since a small error in their forces would change the static permittivity by under 4%.", "The least direct gap is only 1.34 eV in r²SCAN, whose gaps are usually too narrow, so the electronic permittivity and the figures that follow from it may be too large. In our tests r²SCAN's ε∞ was 7% above measurement in GaAs, but 29% in Cu₂O, whose band edge has d states.", "Of the 33.4 that the ions add to the mean permittivity, 13.8 comes from the vibration at 148 cm⁻¹ (kinetic energy 75% O and 23% In), 7.64 from that at 254 cm⁻¹ (67% O and 32% In) and 4.08 from that at 268 cm⁻¹ (70% Mo, 20% O and 10% In). The lowest vibration that adds 0.1 or more is at 63 cm⁻¹ (56% In and 39% Mo), and adds 0.31. The polar vibrations' mean frequency, weighted by what each adds and taken over inverse squares, is 186 cm⁻¹.", "The lowest optical vibration's kinetic energy is 56% In and 39% Mo, and the highest one's 99% O.", "The structure's symmetry forbids piezoelectricity."]}, "run_times": {"this_property": ["r²SCAN DFPT Γ-point phonons, permittivity and Born charges with their ground state (18 atoms, 100 k-points, further k-points of its own for the field's response): 76 s on 16 vCPUs (AMD EPYC)."]}}